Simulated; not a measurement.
{"formula": "Y2TiRuSi2", "space_group": "P-4m2", "property": "magnetic ground state among collinear orders", "method": {"name": "r²SCAN", "program": "dft", "known_error": "On metals with no moment on V to Ni or in an f shell in our tests, it told rightly whether a magnet has a net moment or is an antiferromagnet in 4 of 7, gave moments to 7 of 18 that have no magnetic order, and made weak magnets' moments several times too large. Its competing phases and elements may have used any of our builds. Put on one zero, their energies agreed within 0.13 meV per atom in nine of ten, but about one magnetic run in fifty ended in another state."}, "notes": ["The moments are spins alone, and a site's is that within a sphere whose radius is about 0.4 of its atom's shortest bond.", "The polarisation is averaged over about 0.1 eV."], "caution": "Some of these results are doubtful; see the notes after them.", "structure": {"cell": {"a": 3.944, "c": 7.465}, "sites": [["Y", "2g", 0, 0.5, 0.3462], ["Ti", "1a", 0, 0, 0], ["Ru", "1b", 0.5, 0.5, 0], ["Si", "2g", 0, 0.5, 0.7782]], "relaxed_in": "r²SCAN", "starting_structure": "a calculated one from the Open Quantum Materials Database"}, "values": {"magnetic_order": "ferrimagnetic", "kind_of_order_is_decided_in_this_method": false, "net_moment_μB_per_formula_unit": 0.77, "magnetisation_T": 0.077, "site_moments_μB": {"Y": 0.15, "Ti": 0.11, "Ru": -0.18}, "spin_polarisation_at_fermi_level_percent": 24, "list_of_orders": [{"order": "the ground state's order (spins opposed in all of the Ru–Y pairs at 3.25 Å and none of the Y–Y pairs at 5.87 Å)", "energy_meV_per_magnetic_atom": 0}, {"order": "spins opposed in all of the Y–Y pairs at 5.87 Å (no moment on Ru)", "energy_meV_per_magnetic_atom": 2.7}, {"order": "parallel spins (no moment on Y and no moment on Ru)", "energy_meV_per_magnetic_atom": 4.7}]}, "ground_state": {"method": "r²SCAN", "program": "dft", "energy_above_hull_meV_per_atom": 64}, "notes_on_the_results": {"notes": ["By their coarse meshes of k-points, the list's energies can be several meV off.", "The magnetic order is undecided, since the lowest states are too close to rank with confidence. One of them has opposed spins and no net moment, and the values are for another. Spins are opposed in all of the Ru–Ti pairs at 2.79 Å and in all of the Ru–Y pairs at 3.25 Å. DFT often gives a metal weak moments that the real one lacks, so this one's may not be real.", "This is the lowest state found from nine collinear starts. The list's distances and energies, per Y or Ti or Ru atom, are from rougher runs with fewer k-points, on the structure relaxed from parallel spins. Some spins of a parallel start turned over by themselves, so there is no relaxed parallel state to compare with. The list leaves out the state without moments, which lies at +21."]}}